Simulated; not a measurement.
{"material": "amorphous Ti₀.₉B₀.₁O₁.₉₅ on GaN", "family": "amorphous insulators on GaN and silicon carbide", "design": {"channel": "GaN", "host": "Ti", "guest": "B", "share": 0.1, "nitrogen": 0}, "what": "one cell of amorphous Ti₀.₉B₀.₁O₁.₉₅", "formula": "Ti32B4O70", "method": "Quenched from the melt with the learned potential PET-MAD, which also gave the vibrations, and relaxed with its cell in r²SCAN (our DFT code). The gap with vibrations is from one snapshot, so its difference from the gap at rest is noisy. A gap is at Γ. It passes over one filled level for every 20 anions, and up to as many empty ones that are spread over fewer than ten atoms. The number of empty levels that are passed over is 0 in r²SCAN, 0 in HSE06, and in dielectric-dependent PBE0 0 at rest and 1 in the snapshot. So those four gaps may not all end on the same level. With no empty level passed over in each, and the same filled ones, the gaps would be 3.38, 4.59, 5.52 and 5.05 eV. Our DFT code is version 0.2.0, and VASP is version 6.6.1, in our patched build r10. PET-MAD gives forces in two ways, as the gradient of its energy and by a quicker direct prediction, which needn't agree with it. This cell was quenched with the gradient, and the glasses in the method's own check against measurements with the direct forces. The optical permittivity is from r²SCAN in VASP.", "check_against_measurements": {"summary": "Barriers for holes were compared with 18 photoemission values from three groups, mostly of simple oxides on GaN. A change of insulator within one group's values was 0.63 eV off, against 1.03 eV for predicting no change, but among the metal oxides alone it was hardly better than predicting no change. Barriers for electrons failed the same check (1.6 eV off, no better than no change), and oxynitrides, the interface's own dipole and the other properties are unchecked.", "properties": {"barrier for holes": {"bar": "missed, with an error in a change of 0.63 eV, where 0.5 was allowed and predicting no change gives 1.03", "least_change_taken_as_resolved": "0.65 eV"}}, "failed": {"barrier for electrons": "an error in a change of 1.63 eV, against a bar of 0.50 and 1.60 for predicting no change"}}, "known_limit": "Against 12 measured cases on GaN and SiC, ten of this method's conduction edges were within about 0.8 eV, as often high as low. MgO's was about 3 eV too low, and that of an oxide of Al and Ti 1.5 eV too high. So a change in the barrier for electrons between insulators was no better than predicting none.", "caveats": ["By our own rule, a cell is partly crystallised if its cations' strongest Bragg peak is over half a perfect crystal's. Glassy ones have 0.15 to 0.4 of it, and some lie between.", "The hybrid's gaps of these glasses can miss those of real films by about 2 eV either way. Silica's is 9.9 eV against a measured 8.9 (Afanas'ev and Stesmans, 2000), and MgO's barriers on GaN are 2.3 eV for holes and 0.1 for electrons, against a measured 1.2 and 2.8 (Supardan and colleagues, 2019)."], "quench_ps": 13.8, "partly_crystallised": false, "density_g_cm3": 2.656, "optical_permittivity_zz": 3.748, "gap_ev": {"r2scan": 3.381, "hse06": 4.585, "dielectric_dependent_pbe0": 5.517, "dielectric_dependent_pbe0_with_vibrations": 5.204}, "cations": {"B": {"anions_around": 3.0, "median_bond_angstrom": 1.369}, "Ti": {"anions_around": 4.688, "median_bond_angstrom": 1.837}}, "largest_force_left_ev_angstrom": 0.022, "structure_from_learned_potential": {"lattice_angstrom": [[11.851, 0.0, 0.0], [0.0, 11.851, 0.0], [0.0, 0.0, 11.851]], "sites_fractional": [["O", 0.867, 0.7169, 0.4076], ["O", 0.7175, 0.3243, 0.1898], ["O", 0.3248, 0.362, 0.2667], ["O", 0.3939, 0.1206, 0.7742], ["O", 0.5503, 0.3643, 0.3794], ["O", 0.563, 0.6182, 0.8925], ["Ti", 0.7697, 0.6151, 0.457], ["Ti", 0.2311, 0.541, 0.9802], ["Ti", 0.0539, 0.7878, 0.897], ["Ti", 0.0968, 0.2347, 0.2142], ["Ti", 0.821, 0.393, 0.0905], ["Ti", 0.3393, 0.4485, 0.6435], ["Ti", 0.6953, 0.3631, 0.3424], ["O", 0.2108, 0.3986, 0.7022], ["O", 0.0374, 0.918, 0.3287], ["O", 0.7495, 0.3434, 0.6758], ["Ti", 0.8908, 0.1386, 0.0506], ["O", 0.7565, 0.1201, 0.1028], ["O", 0.7868, 0.5636, 0.7888], ["Ti", 0.3494, 0.3018, 0.1049], ["O", 0.6386, 0.6601, 0.5329], ["O", 0.3572, 0.3755, 0.5163], ["Ti", 0.4302, 0.622, 0.8234], ["B", 0.3906, 0.3708, 0.8628], ["O", 0.0162, 0.0606, 0.6963], ["O", 0.0063, 0.6845, 0.9973], ["O", 0.7682, 0.717, 0.9873], ["O", 0.2433, 0.5856, 0.5843], ["O", 0.0329, 0.6927, 0.5349], ["Ti", 0.4073, 0.3117, 0.3837], ["Ti", 0.6173, 0.1799, 0.1482], ["Ti", 0.0278, 0.7373, 0.3722], ["O", 0.8369, 0.2928, 0.9758], ["Ti", 0.7177, 0.2204, 0.5841], ["O", 0.5494, 0.0818, 0.0454], ["O", 0.9577, 0.7637, 0.2138], ["O", 0.2553, 0.9219, 0.7516], ["O", 0.3036, 0.6711, 0.9197], ["Ti", 0.0811, 0.3764, 0.7872], ["O", 0.6276, 0.1392, 0.2931], ["O", 0.4531, 0.5658, 0.6748], ["O", 0.9515, 0.8962, 0.8642], ["O", 0.0965, 0.2223, 0.7876], ["Ti", 0.5163, 0.7174, 0.6026], ["O", 0.5924, 0.039, 0.7904], ["O", 0.6562, 0.8782, 0.9609], ["O", 0.7933, 0.873, 0.1063], ["B", 0.7412, 0.8246, 0.0191], ["O", 0.1856, 0.7651, 0.4088], ["O", 0.2348, 0.9778, 0.3445], ["B", 0.0999, 0.1393, 0.7071], ["O", 0.2205, 0.2181, 0.1216], ["O", 0.5661, 0.2126, 0.6206], ["Ti", 0.6649, 0.9748, 0.6619], ["O", 0.795, 0.913, 0.7006], ["O", 0.7843, 0.9534, 0.3145], ["O", 0.9174, 0.5047, 0.1348], ["O", 0.1591, 0.5881, 0.1147], ["O", 0.6446, 0.2511, 0.8526], ["O", 0.0923, 0.1126, 0.3077], ["Ti", 0.0035, 0.6303, 0.1438], ["O", 0.0162, 0.4995, 0.6915], ["O", 0.7895, 0.1348, 0.6971], ["O", 0.6827, 0.0525, 0.5207], ["O", 0.487, 0.2653, 0.1551], ["O", 0.9617, 0.0197, 0.1208], ["Ti", 0.3074, 0.0413, 0.6769], ["Ti", 0.6555, 0.011, 0.3713], ["Ti", 0.5221, 0.2054, 0.7638], ["Ti", 0.7954, 0.2471, 0.8239], ["O", 0.4145, 0.911, 0.9392], ["O", 0.8681, 0.1094, 0.8897], ["Ti", 0.3066, 0.8349, 0.8677], ["Ti", 0.8531, 0.4671, 0.6938], ["O", 0.1251, 0.4531, 0.9138], ["Ti", 0.8979, 0.0051, 0.7739], ["O", 0.3507, 0.4798, 0.8712], ["Ti", 0.0983, 0.6258, 0.645], ["O", 0.3036, 0.4553, 0.0898], ["O", 0.4173, 0.7354, 0.4918], ["O", 0.7219, 0.4805, 0.0153], ["Ti", 0.2134, 0.4898, 0.237], ["O", 0.9622, 0.2522, 0.1399], ["O", 0.068, 0.6077, 0.2996], ["Ti", 0.3762, 0.0097, 0.4001], ["O", 0.1049, 0.7143, 0.77], ["O", 0.4194, 0.7585, 0.7582], ["O", 0.5147, 0.9484, 0.3567], ["O", 0.2976, 0.5679, 0.3359], ["O", 0.4328, 0.3458, 0.7567], ["O", 0.3891, 0.2976, 0.9486], ["O", 0.1784, 0.8524, 0.9534], ["Ti", 0.897, 0.9137, 0.2132], ["O", 0.1902, 0.1309, 0.6363], ["O", 0.7366, 0.5076, 0.348], ["O", 0.1124, 0.3785, 0.2696], ["Ti", 0.5501, 0.9818, 0.934], ["Ti", 0.2851, 0.6672, 0.4507], ["B", 0.1212, 0.0001, 0.328], ["O", 0.3925, 0.1607, 0.385], ["O", 0.7653, 0.276, 0.4501], ["O", 0.3771, 0.9944, 0.5501], ["O", 0.9189, 0.3497, 0.7883], ["O", 0.5787, 0.8578, 0.6286], ["O", 0.8412, 0.5239, 0.5543], ["Ti", 0.7112, 0.5957, 0.9187]]}, "structure_after_r2scan": {"lattice_angstrom": [[11.83, -0.387, 0.094], [-0.387, 12.097, -0.008], [0.094, -0.008, 11.785]], "sites_fractional": [["O", 0.8542, 0.7303, 0.4141], ["O", 0.7288, 0.3273, 0.2041], ["O", 0.3688, 0.3757, 0.2433], ["O", 0.4127, 0.1197, 0.7943], ["O", 0.5574, 0.3537, 0.3926], ["O", 0.5597, 0.6126, 0.8743], ["Ti", 0.7576, 0.6235, 0.467], ["Ti", 0.2269, 0.5441, 0.9782], ["Ti", 0.0538, 0.7877, 0.8973], ["Ti", 0.1377, 0.2122, 0.1869], ["Ti", 0.7971, 0.4013, 0.0819], ["Ti", 0.3219, 0.4589, 0.6254], ["Ti", 0.7048, 0.3685, 0.3551], ["O", 0.1945, 0.4006, 0.6847], ["O", 0.0301, 0.9133, 0.3329], ["O", 0.7398, 0.3444, 0.6929], ["Ti", 0.9051, 0.1181, 0.0514], ["O", 0.7891, 0.1344, 0.1409], ["O", 0.7983, 0.5543, 0.8159], ["Ti", 0.3885, 0.3116, 0.0875], ["O", 0.6201, 0.6637, 0.524], ["O", 0.3428, 0.3888, 0.4956], ["Ti", 0.4249, 0.6296, 0.8129], ["B", 0.3872, 0.391, 0.8394], ["O", 0.0195, 0.071, 0.7128], ["O", 0.0168, 0.6853, 0.002], ["O", 0.759, 0.7009, 0.009], ["O", 0.227, 0.5893, 0.5717], ["O", 0.023, 0.6969, 0.5376], ["Ti", 0.4103, 0.3171, 0.3781], ["Ti", 0.6405, 0.1731, 0.152], ["Ti", 0.0141, 0.7399, 0.3729], ["O", 0.8277, 0.2921, 0.9853], ["Ti", 0.7085, 0.2231, 0.5935], ["O", 0.5864, 0.0639, 0.0557], ["O", 0.9507, 0.7601, 0.2105], ["O", 0.2697, 0.9223, 0.7513], ["O", 0.3054, 0.6747, 0.918], ["Ti", 0.073, 0.3793, 0.7872], ["O", 0.6264, 0.1396, 0.2994], ["O", 0.4343, 0.5801, 0.6615], ["O", 0.9526, 0.8942, 0.8671], ["O", 0.0998, 0.2329, 0.8047], ["Ti", 0.5034, 0.7295, 0.591], ["O", 0.606, 0.0063, 0.7993], ["O", 0.6516, 0.8525, 0.9704], ["O", 0.7604, 0.8502, 0.1371], ["B", 0.7246, 0.8029, 0.0401], ["O", 0.1776, 0.7609, 0.3925], ["O", 0.23, 0.9731, 0.356], ["B", 0.1076, 0.1478, 0.729], ["O", 0.2738, 0.2087, 0.1091], ["O", 0.5584, 0.2196, 0.6333], ["Ti", 0.6706, 0.9765, 0.6617], ["O", 0.8023, 0.9188, 0.6911], ["O", 0.7765, 0.9561, 0.329], ["O", 0.906, 0.505, 0.1228], ["O", 0.1571, 0.5699, 0.1198], ["O", 0.6376, 0.2405, 0.8632], ["O", 0.1057, 0.096, 0.2812], ["Ti", 0.0009, 0.6256, 0.1499], ["O", 0.0082, 0.501, 0.6904], ["O", 0.7821, 0.139, 0.702], ["O", 0.6756, 0.0673, 0.5253], ["O", 0.5216, 0.2657, 0.1214], ["O", 0.9455, 0.9891, 0.1144], ["Ti", 0.3194, 0.0493, 0.6894], ["Ti", 0.649, 0.0145, 0.3787], ["Ti", 0.5092, 0.2375, 0.7781], ["Ti", 0.7902, 0.2411, 0.8318], ["O", 0.4167, 0.9091, 0.9504], ["O", 0.8553, 0.1017, 0.8974], ["Ti", 0.3119, 0.8357, 0.8691], ["Ti", 0.846, 0.4672, 0.7037], ["O", 0.1154, 0.4618, 0.9099], ["Ti", 0.8989, 0.0008, 0.7826], ["O", 0.3352, 0.4875, 0.8518], ["Ti", 0.0891, 0.6303, 0.6429], ["O", 0.3122, 0.456, 0.0687], ["O", 0.4028, 0.7435, 0.4823], ["O", 0.6837, 0.4707, 0.0189], ["Ti", 0.2374, 0.4713, 0.2177], ["O", 0.0288, 0.2112, 0.084], ["O", 0.0354, 0.6085, 0.3053], ["Ti", 0.3714, 0.0208, 0.4023], ["O", 0.1059, 0.717, 0.7698], ["O", 0.4271, 0.767, 0.7543], ["O", 0.5026, 0.9568, 0.3599], ["O", 0.2885, 0.5656, 0.325], ["O", 0.4194, 0.3636, 0.7305], ["O", 0.4169, 0.3218, 0.9221], ["O", 0.1817, 0.8536, 0.9506], ["Ti", 0.8807, 0.8989, 0.2234], ["O", 0.2051, 0.1381, 0.6676], ["O", 0.739, 0.5137, 0.3583], ["O", 0.1415, 0.3529, 0.2503], ["Ti", 0.5636, 0.9649, 0.9428], ["Ti", 0.2721, 0.6682, 0.4362], ["B", 0.1205, 0.9908, 0.3246], ["O", 0.3809, 0.1697, 0.3717], ["O", 0.7694, 0.2893, 0.4648], ["O", 0.3815, 0.0186, 0.5535], ["O", 0.9151, 0.3435, 0.7884], ["O", 0.5814, 0.8651, 0.6061], ["O", 0.8169, 0.5429, 0.5775], ["Ti", 0.699, 0.5885, 0.926]]}, "run_times": ["r²SCAN and HSE06 on the channel's crystal in our DFT code (4 atoms): 11 s on 16 vCPUs (Intel Xeon).", "melt and quench of the insulator on the channel with PET-MAD, 10 runs (289 atoms): 703 to 2,804 s each on 16 vCPUs (AMD EPYC, Intel Xeon).", "r²SCAN relaxation of the stack in our DFT code, 10 runs (379 atoms): 392 to 1,318 s each on 16 vCPUs (AMD EPYC, Intel Xeon).", "melt, quench and vibrations of the glass with PET-MAD, on its energy's gradient, 6 runs (106 atoms): 3,892 to 4,094 s each on 4 vCPUs (AMD EPYC).", "r²SCAN relaxation of the glass in our DFT code, 6 runs (106 atoms): 137 to 436 s each on 16 vCPUs (AMD EPYC, Intel Xeon).", "levels of the glass in our DFT code, once with HSE06 and twice with dielectric-dependent PBE0, 6 runs (106 atoms): 332 to 733 s each on 16 vCPUs (AMD EPYC, Intel Xeon)."]}